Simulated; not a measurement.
{"formula": "Li2TcF6", "space_group": "P4_2/mnm", "property": "refractive index and optical absorption", "method": {"name": "r²SCAN by independent particles, moved to HSE06's gap, without excitons, local fields, phonons or spin–orbit coupling", "program": "dft", "known_error": "We have no test on magnets, and in our tests on 54 other crystals with direct gaps over 1.2 eV, it missed the refractive index measured below the gap by 3% on average."}, "notes": ["In a magnet one shift for all transitions is crude, and those within an ion's own shell, which colour many such crystals, are missing.", "The onsets share the error of HSE06's gap. In our one test on a magnet of a 4d or 5d metal HSE06's gap was about 2 eV wider than the measured one, and in 44 magnetic insulators of 3d metals it missed by 0.7 eV on average.", "The remaining notes are on the crystal's structure and ground state.", "r²SCAN can choose the wrong magnetic order, or give one to a crystal that really has none."], "caution": "The crystal's structure or ground state is in some doubt; see the notes after the results.", "structure": {"cell": {"a": 4.657, "c": 9.062}, "sites": [["Li", "4e", 0, 0, 0.3378], ["Tc", "2a", 0, 0, 0], ["F", "4f", 0.2955, 0.2955, 0], ["F", "8j", 0.3041, 0.3041, 0.3397]], "relaxed_in": "r²SCAN", "starting_structure": "a calculated one from the Open Quantum Materials Database"}, "values": {"refractive_index_at_long_wavelengths": 1.57, "electronic_permittivity": 2.47, "refractive_index_at_589_nm": 1.59, "refractive_index_at_589_nm_by_polarisation": {"across c": 1.57, "along c": 1.61}, "birefringence_at_long_wavelengths": 0.039, "birefringence_at_589_nm": 0.042, "abbe_number": 56, "onset_of_direct_absorption_at_1_per_μm_eV": 4.57, "onset_above_band_gap_eV": 0.2, "onset_of_direct_absorption_at_10_per_μm_eV": 7.32, "direct_absorption_at_589_nm_per_μm": 0, "efficiency_of_an_ideal_solar_cell_0.5_μm_thick_by_direct_absorption_percent": 0.0}, "ground_state": {"method": "r²SCAN", "program": "dft", "energy_above_hull_meV_per_atom": 0, "magnetic_order": "antiferromagnetic", "kind_of_order_is_decided_in_this_method": false}, "notes_on_the_results": {"notes": ["Every transition is moved up by 1.64 eV, which makes the least direct gap 4.38 eV, as in HSE06. That is also its band gap, to within 0.02 eV.", "The transition across r²SCAN's least direct gap, at Γ, is forbidden or nearly so: its Kane energy 2|p|²/m is under 0.01 eV. No transition at that point up to 3.0 eV higher has a mean Kane energy of 1 eV.", "Some polarisation reaches 1 per μm at 4.55 eV, and at 4.69 eV all of them do, a spread of 0.15 eV. By axis, it is first reached at 4.69 eV across c and 4.55 eV along c.", "Up to 11 eV, the mean ε₂, smoothed by 0.1 eV, has peaks of 3.4 at 7.6 eV, 2.7 at 9.4 eV and 4.0 at 10.2 eV.", "The remaining notes are on the crystal's structure and ground state.", "The magnetic order is undecided, since the lowest states are too close to rank with confidence.", "The gap depends on the order: in r²SCAN and on the same k-points, another state, with a net moment of 3.0 μB per formula unit, has a gap that is 0.07 eV narrower.", "Without a U, the gap in r²SCAN of a compound with moments on an open d shell can be several times too narrow."]}, "run_times": {"this_property": ["HSE06 single point with band energies (18 atoms, 75 k-points, bands at 7 k-points, spin-polarised): 37 s on 16 vCPUs (Intel Xeon).", "r²SCAN single point with independent-particle optics (18 atoms, 192 k-points, 48-point k-mesh for the optics, 120 bands, k·p interpolation between the k-points, spin-polarised): 24 s on 16 vCPUs (AMD EPYC).", "r²SCAN single point with independent-particle optics (18 atoms, 192 k-points, 1 k-point for the optics, 37 empty bands, spin-polarised): 28 s on 16 vCPUs (Intel Xeon).", "Together these used 24 vCPU-minutes."]}}